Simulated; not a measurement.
{"property": "hyperfine couplings of a paramagnetic defect, as ESR and ENDOR would see them", "host": "monoclinic HfO₂", "formula": "HfO2", "defect": "Al on a site of Hf next to N on a site of O", "symbol": "Al_Hf–N_O", "charge": -1, "spin_S": "1/2", "lies_on": "site 2 of O's 2 kinds (3 Hf at a mean 2.08 Å in the crystal)", "method": "Every coupling is calculated by DFT, and not measured, in the plane-wave PAW program VASP 6.6.1 (a patched build), with the tensors as in Szász, Hornos, Marsman and Gali (Phys. Rev. B 88, 075202). Each is under its method's name: the screened hybrid HSE06; DD-PBE0, an unscreened hybrid with a share of 1/ε∞ = 0.22 of exact exchange (with ε∞ from r²SCAN in our DFT code); the meta-GGA r²SCAN; or the GGA PBEsol. With less exact exchange a trapped carrier tends to spread further. The cell has 144 sites, on r²SCAN's lattice from our DFT code, with the Γ point alone, a cutoff of 400 eV and the PAW files Al_GW, Hf_sv, N and O. The starting structure and the spin came from an earlier search over sites, shapes and spins, in r²SCAN and HSE06 in our DFT code. HSE06 relaxed it at that spin, aiming at forces under 0.05 eV/Å. Each method was then made self-consistent at that one structure and spin, from HSE06's orbitals. The contact term includes VASP's perturbative term for the core's polarisation at N and O, which VASP finds with a GGA's potential in every method. It leaves out the frozen core's polarisation at Al and Hf. No quadrupole coupling is given for Hf, as the field gradient there depends too much on the PAW file or on spin–orbit coupling. The calculation is scalar-relativistic, with no spin–orbit coupling, and so has no g shift and no orbital term. It has no vibrations either. Nuclear spins, moments and abundances are from EasySpin's table, after Stone (IAEA INDC(NDS)-0658 and 0650).", "lab_check": "For nuclei other than transition-metal guests' own, the method passed its check against 73 measured couplings of 45 centres: HSE06's median error in a coupling's size was 7%, with 65 within 30%. DD-PBE0's was 7%, r²SCAN's 10% and PBEsol's 19%. HSE06's median error in 16 measured quadrupole couplings' sizes was 8%, and 58 of 71 centres had the point group of their source's model. Signs weren't checked, and many of the measured values were read from abstracts or from others' tables. Another 8 measured centres have no finished calculation.", "known_error": "In tests in HSE06 on a few centres, the largest coupling of the atom with the most spin changed by up to 7% in a cell twice as large (5 centres, in SiC, AlN, Si₃N₄ and HfO₂), by up to 3% with a higher cutoff and finer grids (9 centres), and by under 1% when relaxed further (10). In the first two of those tests, weaker couplings changed by up to 11% and 6%. All of those were at the Γ point. For five more centres in smaller cells of InGaZnO₄, In₂O₃ and ZnO, three of them at a mean-value point, the higher cutoff and finer grids changed none by over 4%. In narrower gaps the spin reaches further, and the errors are larger: for Se⁺ in Si, in PBEsol, 512 sites on a mesh changed the nearest Si's coupling by about 20%, and a weaker one by over a factor of two. Each PAW file was tested on a few small radicals or free ions, against all-electron X2C in PySCF in the same functional, with the coupling's operator by our own code. Each isotope below has VASP's error in a for the worst test with s-like spin, and for the worst with pure p or d spin, whose a comes from polarisation alone, where there was such a test. Those errors are percentages of the all-electron HSE06 value, and a positive one lies on the side away from zero. With p or d spin, much of r²SCAN's and PBEsol's difference from HSE06 in a is this error in the core's treatment, so b and the atoms' spins compare the functionals more fairly. The field gradients weren't tested in that way. Quadrupole couplings of B, Zn, Ga, Ge and In may be somewhat off. Searching 61 defects again, with three times the random moves, found a lower state at 7 of their 183 stable charges (4%).", "definitions": "Couplings are for H = S·A·I, with the state's whole spin S, and include the sign of the isotope's magnetic moment. The isotropic part a is the contact term. The axial part b is half of the dipolar principal value of largest size, so an axial tensor has a + 2b along its axis and a − b across it. At g = 2, 28.0 MHz splits a line by 1 mT. Vzz is the electric field gradient's principal value of largest size, and η is |Vxx − Vyy|/|Vzz|. In the methods other than HSE06, b and Vzz are from the principal values whose axes lie nearest to HSE06's. An atom's spin is the net spin, in electrons, of all the space that is nearer to it than to any other atom, so a vacancy's is shared among its neighbours. The parts by angular momentum are those within its PAW sphere, which misses much of a diffuse orbital and can take in some of a neighbour's. Places are in Å from the defect's middle. They and the axes are in the Cartesian frame of the primitive cell below. A small v is a vacancy.", "notes": ["In the search this charge was never the lowest, at any Fermi level in the gap, so it would be seen only out of equilibrium, as after light or irradiation.", "The quadrupole coupling of Al may be somewhat too small, through its PAW file."], "structure_in_HSE06": {"in_words": "One Al lies 0.31 Å from a 7-fold site of Hf, with 5 O at 1.85 to 2.12 Å and 1 N at 1.99 Å. One N lies on a 3-fold site of O, with 1 Al at 1.99 Å, 2 Hf at 2.17 to 2.20 Å and 5 O at 2.67 to 2.81 Å. Those two atoms are 1.99 Å apart.", "atoms_as_element_x_y_z_spin": ["Al -0.47 -0.74 0.46 0.00", "N 0.47 0.74 -0.46 0.88", "O 1.10 -1.72 0.55 0.02", "O 0.14 -0.02 2.15 0.01", "O -1.60 -2.13 1.41 0.00", "O -2.06 0.44 1.10 0.01", "O -1.23 -1.92 -1.13 0.00", "Hf 2.26 1.96 -0.22 0.00", "Hf -0.19 1.52 -2.40 0.00", "O -1.91 0.64 -1.65 0.01", "O 1.54 2.64 -2.09 0.00", "O 1.03 0.06 -3.13 0.03", "O 1.10 3.46 0.51 0.02"]}, "spin_on_all_atoms_by_element": {"HSE06": {"Al": 0.0, "Hf": 0.0, "N": 0.88, "O": 0.13}, "DD-PBE0": {"Al": 0.0, "Hf": 0.0, "N": 0.87, "O": 0.13}, "r²SCAN": {"Al": -0.01, "Hf": 0.0, "N": 0.86, "O": 0.14}, "PBEsol": {"Al": 0.0, "Hf": 0.01, "N": 0.81, "O": 0.19}}, "isotopes": {"¹⁴N": {"I": "1", "γ/2π_MHz/T": 3.078, "Q_barn": 0.02044, "natural_abundance_percent": 99.632, "tests_on_radicals": {"with s-like spin": {"all_electron_a_in_HSE06_MHz": 127, "VASP's_error_percent": {"HSE06": 2, "r²SCAN": 13, "PBEsol": 5}}, "with pure p spin": {"all_electron_a_in_HSE06_MHz": 26.2, "VASP's_error_percent": {"HSE06": 6, "r²SCAN": 67, "PBEsol": 22}}, "VASP's_error_in_b_in_HSE06_percent": 3}}, "²⁷Al": {"I": "5/2", "γ/2π_MHz/T": 11.103, "Q_barn": 0.1466, "natural_abundance_percent": 100.0, "tests_on_radicals": {"with s-like spin": {"all_electron_a_in_HSE06_MHz": 640, "VASP's_error_percent": {"HSE06": -1, "r²SCAN": -5, "PBEsol": 0}}, "with pure p spin": {"all_electron_a_in_HSE06_MHz": -118, "VASP's_error_percent": {"HSE06": 4, "r²SCAN": 11, "PBEsol": -4}}, "VASP's_error_in_b_in_HSE06_percent": 0}}, "¹⁷⁷Hf": {"I": "7/2", "γ/2π_MHz/T": 1.728, "Q_barn": 3.37, "natural_abundance_percent": 18.6, "tests_on_radicals": {"with pure d spin": "none", "with s-like spin": {"all_electron_a_in_HSE06_MHz": 511, "VASP's_error_percent": {"HSE06": 10, "r²SCAN": 10, "PBEsol": 12}}, "VASP's_error_in_b_in_HSE06_percent": -7}}, "¹⁷O": {"I": "5/2", "γ/2π_MHz/T": -5.774, "Q_barn": -0.0256, "natural_abundance_percent": 0.038, "tests_on_radicals": {"with s-like spin": {"all_electron_a_in_HSE06_MHz": -275, "VASP's_error_percent": {"HSE06": 3, "r²SCAN": 15, "PBEsol": 6}}, "with pure p spin": {"all_electron_a_in_HSE06_MHz": -58.8, "VASP's_error_percent": {"HSE06": 5, "r²SCAN": 69, "PBEsol": 19}}, "VASP's_error_in_b_in_HSE06_percent": 2}}}, "about_the_shells": "No symmetry was imposed on the runs. The approximate point group has those of the crystal's operations that keep the nearby atoms within 0.07 Å (0.2 Å in a flexible network, if its bonds match), and the main spins and their couplings within 15%, in HSE06 or on a mesh if one was run. Spins and tensors are averaged over it, since the supercell and its k-point often have less symmetry than the defect. Where they split like nuclei by more than that, the group found is too low. A shell is the nuclei of one element that lie about as far from the defect's middle and whose principal values match within about 5% of the largest, by symmetry or by chance. Its values are their mean, and its place, neighbours and axis are those of one of them. Only the defect's own atoms, those with the most spin and the most strongly coupled are given, and none that lies nearly as close to the defect's image in the next cell. The values are for one frozen structure, whose spin can be gathered on fewer atoms than ESR finds. A real centre that hops or tunnels between like distortions shows their average, and one on another of the host's sites may differ.", "approximate_point_group": "C1", "shells": [{"nucleus": "¹⁴N", "count": 1, "role": "the defect's own and the one with the most spin in HSE06", "place_Å": "0.47 0.74 -0.46", "neighbours": "1 Al at 1.99 Å and 2 Hf at 2.17 to 2.20 Å", "spin_on_each_atom": {"HSE06": 0.879, "DD-PBE0": 0.874, "r²SCAN": 0.865, "PBEsol": 0.81}, "spin_in_its_sphere_in_HSE06": {"s": 0.018, "p": 0.528}, "isotropic_a_MHz": {"HSE06": 20.3, "DD-PBE0": 19.6, "r²SCAN": 45.5, "PBEsol": 16.4}, "core's_part_of_a_in_HSE06_MHz": -37.8, "axial_b_MHz": {"HSE06": 37.5, "DD-PBE0": 37.5, "r²SCAN": 37.6, "PBEsol": 34.5}, "principal_values_in_HSE06_MHz": [95.3, -17.5, -17.1], "axis_of_b_in_HSE06": "-0.57 0.67 0.49", "quadrupole_coupling_eQVzz/h_MHz": {"HSE06": 6.15, "DD-PBE0": 6.15, "r²SCAN": 6.09, "PBEsol": 5.87}, "η_in_HSE06": 0.25}, {"nucleus": "²⁷Al", "count": 1, "role": "the defect's own", "place_Å": "-0.47 -0.74 0.46", "from_the_nearest_atom_with_the_most_spin_Å": 1.99, "neighbours": "5 O at 1.85 to 2.12 Å and 1 N at 1.99 Å", "spin_on_each_atom": {"HSE06": -0.004, "DD-PBE0": -0.004, "r²SCAN": -0.006, "PBEsol": -0.003}, "spin_in_its_sphere_in_HSE06": {"s": -0.004, "p": -0.004}, "isotropic_a_MHz": {"HSE06": -34.5, "DD-PBE0": -34.1, "r²SCAN": -35.9, "PBEsol": -33.0}, "axial_b_MHz": {"HSE06": 0.6, "DD-PBE0": 0.61, "r²SCAN": 0.48, "PBEsol": 0.67}, "principal_values_in_HSE06_MHz": [-35.6, -34.5, -33.3], "quadrupole_coupling_eQVzz/h_MHz": {"HSE06": 4.62, "DD-PBE0": 4.61, "r²SCAN": 4.47, "PBEsol": 4.5}, "η_in_HSE06": 0.64}, {"nucleus": "¹⁷⁷Hf", "count": 1, "place_Å": "2.26 1.96 -0.22", "from_the_nearest_atom_with_the_most_spin_Å": 2.17, "neighbours": "6 O at 2.03 to 2.28 Å and 1 N at 2.17 Å", "spin_on_each_atom": {"HSE06": 0.002, "DD-PBE0": 0.002, "r²SCAN": 0.0, "PBEsol": 0.004}, "spin_in_its_sphere_in_HSE06": {"s": -0.001, "d": -0.001}, "isotropic_a_MHz": {"HSE06": -27.3, "DD-PBE0": -26.9, "r²SCAN": -30.6, "PBEsol": -24.4}, "axial_b_MHz": {"HSE06": 1.14, "DD-PBE0": 1.14, "r²SCAN": 1.05, "PBEsol": 1.04}, "principal_values_in_HSE06_MHz": [-29.2, -27.6, -25.0], "axis_of_b_in_HSE06": "-0.31 0.74 0.60"}, {"nucleus": "¹⁷⁷Hf", "count": 1, "place_Å": "-0.19 1.52 -2.40", "from_the_nearest_atom_with_the_most_spin_Å": 2.2, "neighbours": "6 O at 2.04 to 2.27 Å and 1 N at 2.20 Å", "spin_on_each_atom": {"HSE06": -0.005, "DD-PBE0": -0.005, "r²SCAN": -0.007, "PBEsol": -0.004}, "spin_in_its_sphere_in_HSE06": {"s": -0.001, "p": -0.001, "d": -0.008}, "isotropic_a_MHz": {"HSE06": -23.9, "DD-PBE0": -23.6, "r²SCAN": -26.4, "PBEsol": -21.7}, "axial_b_MHz": {"HSE06": -0.73, "DD-PBE0": -0.72, "r²SCAN": -0.78, "PBEsol": -0.58}, "principal_values_in_HSE06_MHz": [-25.4, -23.6, -22.8], "axis_of_b_in_HSE06": "0.35 -0.41 0.84"}, {"nucleus": "¹⁷O", "count": 1, "place_Å": "1.03 0.06 -3.13", "from_the_nearest_atom_with_the_most_spin_Å": 2.81, "neighbours": "3 Hf at 2.04 to 2.14 Å", "spin_on_each_atom": {"HSE06": 0.029, "DD-PBE0": 0.03, "r²SCAN": 0.033, "PBEsol": 0.041}, "spin_in_its_sphere_in_HSE06": {"s": 0.002, "p": 0.024}, "isotropic_a_MHz": {"HSE06": -11.3, "DD-PBE0": -11.1, "r²SCAN": -13.3, "PBEsol": -10.1}, "core's_part_of_a_in_HSE06_MHz": 3.9, "axial_b_MHz": {"HSE06": -4.93, "DD-PBE0": -5.04, "r²SCAN": -5.63, "PBEsol": -6.42}, "principal_values_in_HSE06_MHz": [-21.2, -6.49, -6.25], "axis_of_b_in_HSE06": "-0.15 -0.11 0.98", "quadrupole_coupling_eQVzz/h_MHz": {"HSE06": 0.92, "DD-PBE0": 0.88, "r²SCAN": 0.75, "PBEsol": 0.72}, "η_in_HSE06": 0.54}, {"nucleus": "¹⁷O", "count": 1, "place_Å": "1.10 3.46 0.51", "from_the_nearest_atom_with_the_most_spin_Å": 2.95, "neighbours": "3 Hf at 2.03 to 2.14 Å", "spin_on_each_atom": {"HSE06": 0.021, "DD-PBE0": 0.022, "r²SCAN": 0.024, "PBEsol": 0.03}, "spin_in_its_sphere_in_HSE06": {"s": 0.001, "p": 0.017}, "isotropic_a_MHz": {"HSE06": -5.22, "DD-PBE0": -5.08, "r²SCAN": -6.67, "PBEsol": -4.13}, "core's_part_of_a_in_HSE06_MHz": 2.8, "axial_b_MHz": {"HSE06": -3.55, "DD-PBE0": -3.63, "r²SCAN": -4.08, "PBEsol": -4.58}, "principal_values_in_HSE06_MHz": [-12.3, -1.79, -1.54], "axis_of_b_in_HSE06": "0.55 0.84 0.01", "quadrupole_coupling_eQVzz/h_MHz": {"HSE06": -0.65, "DD-PBE0": -0.63, "r²SCAN": -0.57, "PBEsol": -0.58}, "η_in_HSE06": 0.79}, {"nucleus": "¹⁷O", "count": 1, "place_Å": "1.10 -1.72 0.55", "from_the_nearest_atom_with_the_most_spin_Å": 2.73, "neighbours": "1 Al at 1.85 Å and 2 Hf at 2.02 to 2.12 Å", "spin_on_each_atom": {"HSE06": 0.016, "DD-PBE0": 0.016, "r²SCAN": 0.019, "PBEsol": 0.024}, "spin_in_its_sphere_in_HSE06": {"s": 0.001, "p": 0.012}, "isotropic_a_MHz": {"HSE06": -6.55, "DD-PBE0": -6.46, "r²SCAN": -7.51, "PBEsol": -5.72}, "core's_part_of_a_in_HSE06_MHz": 2.01, "axial_b_MHz": {"HSE06": -2.82, "DD-PBE0": -2.89, "r²SCAN": -3.33, "PBEsol": -3.96}, "principal_values_in_HSE06_MHz": [-12.2, -3.76, -3.71], "axis_of_b_in_HSE06": "-0.01 0.82 -0.57", "quadrupole_coupling_eQVzz/h_MHz": {"HSE06": -1.03, "DD-PBE0": -1.0, "r²SCAN": -0.82, "PBEsol": -0.77}, "η_in_HSE06": 0.85}, {"nucleus": "¹⁷O", "count": 1, "place_Å": "-1.23 3.13 -1.19", "from_the_nearest_atom_with_the_most_spin_Å": 3.03, "neighbours": "4 Hf at 2.12 to 2.27 Å", "spin_on_each_atom": {"HSE06": 0.013, "DD-PBE0": 0.013, "r²SCAN": 0.014, "PBEsol": 0.016}, "spin_in_its_sphere_in_HSE06": {"s": 0.001, "p": 0.009}, "isotropic_a_MHz": {"HSE06": -5.06, "DD-PBE0": -4.99, "r²SCAN": -5.76, "PBEsol": -4.46}, "core's_part_of_a_in_HSE06_MHz": 1.47, "axial_b_MHz": {"HSE06": -2.12, "DD-PBE0": -2.15, "r²SCAN": -2.4, "PBEsol": -2.38}, "principal_values_in_HSE06_MHz": [-9.3, -2.96, -2.92], "axis_of_b_in_HSE06": "-0.51 0.78 -0.37", "quadrupole_coupling_eQVzz/h_MHz": {"HSE06": -0.62, "DD-PBE0": -0.63, "r²SCAN": -0.66, "PBEsol": -0.67}, "η_in_HSE06": 0.17}], "agreement_between_methods": {"about": "Each is against HSE06. The overlap is 1 − Σ|s − s′|/Σ(|s| + |s′|) over all atoms, and is 1 where their spins are the same. The counts and the mean are over the shells above that have a principal value of 5 MHz or more in HSE06, and the mean is of the changes' sizes, in the principal value whose axis lies nearest to that of HSE06's largest. DD-PBE0 has nearly HSE06's share of exact exchange in this host, so their agreement is little test.", "DD-PBE0": {"overlap_of_the_atoms'_spins": 1.0, "shells_with_the_same_sign_of_a": "8 of 8", "same_strongest_shell": true, "mean_change_in_the_largest_principal_value_percent": 1}, "r²SCAN": {"overlap_of_the_atoms'_spins": 0.98, "shells_with_the_same_sign_of_a": "8 of 8", "same_strongest_shell": true, "mean_change_in_the_largest_principal_value_percent": 15}, "PBEsol": {"overlap_of_the_atoms'_spins": 0.93, "shells_with_the_same_sign_of_a": "8 of 8", "same_strongest_shell": true, "mean_change_in_the_largest_principal_value_percent": 8}}, "host_crystal": {"space_group": "P2_1/c", "primitive_cell_Å": ["5.1136 0.0000 -0.0068", "0.0000 5.1816 0.0000", "-0.8647 0.0000 5.2237"], "supercell_matrix": [[-1, 2, -1], [1, 2, 1], [2, -1, -1]], "nearest_image_Å": 12.4}, "run_times": ["a rough start in PBEsol or PBEsol+U, an HSE06 relaxation, and the couplings in HSE06 and then in the three other methods, in VASP (144 atoms): 6,786 s on 16 vCPUs (AMD EPYC)."]}